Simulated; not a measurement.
{"formula": "Ce3Cd2As6", "space_group": "P-1", "property": "orbital make-up of the electronic states", "method": {"name": "r²SCAN, with Löwdin's projections of the states", "program": "our DFT code", "known_error": "In our tests on 61 crystals, our DFT code and VASP agreed within 0.05 eV on a centre and 1 point on a share nine times in ten, but another choice of orbitals often changes a share by 10 to 60% of itself, and typically moves a centre by 0.1 eV, or by 0.3 for an early metal's d and 0.7 for a metal's p."}, "notes": ["Our DFT code projects the states on free atoms' orbitals, made orthogonal by Löwdin's method, and our own script averages over energy, so counts and shares are approximate.", "A shell's centre is the mean energy of the middle 80% of its filled states, over all its element's atoms, and its marks are the means around their 10% and 90% points. Its count includes its share of the bonds, so a formally empty shell has one too.", "In our tests against measurement (in arXiv:1505.05245 and arXiv:2007.11150), r²SCAN put the d states of Zn and Cd 1.6 to 3.2 eV too high.", "Energies are from the Fermi level, and states are counted down to −12 eV, or −17 for Ce 5d, Cd 4d, As 4s and As 4p. A shell may have gaps between its marks, so its centre is a mean and needn't be a level. Weight in a distant band can pull a mark far out, and the centre too.", "Densities of states are of both spins, and are converged to about 5%, except beside narrow peaks and in dips. Those at the Fermi level are averaged over about 0.1 eV, so beside a steep edge they take in its tail.", "The rest of the states lies in shells that aren't named, such as most elements' outer s, or in no orbital, as between the atoms. Most metals' empty p shells aren't projected on, so their neighbours' counts and shares take in part of that weight.", "The d shell of Ce is wide enough to take in part of the neighbours' states, so its weight in the filled states and at the Fermi level can be too high.", "These states are calculated without spin–orbit coupling, which would split Ce 4f.", "The remaining notes are on the crystal's structure and ground state.", "r²SCAN leaves the 4f electron of trivalent Ce at the Fermi level, which can make an insulator a metal. A partly filled 4f shell has several states in r²SCAN, and a calculation can end in one that is up to 0.1 eV per atom above the lowest.", "r²SCAN can give a metal moments that are too large, or that the real one lacks, and can choose the wrong order."], "caution": "Some of these results are doubtful; see the notes after them.", "values": {"filled_shells": {"Ce 5d": {"electrons_per_atom": 2.1, "centre_eV": null, "lower_mark_eV": null, "upper_mark_eV": -1.3}, "Ce 4f": {"electrons_per_atom": 1.2, "centre_eV": -0.35, "lower_mark_eV": -1.9, "upper_mark_eV": -0.1}, "Cd 4d": {"electrons_per_atom": 10.0, "centre_eV": -9.34, "lower_mark_eV": -9.9, "upper_mark_eV": -8.9}, "As 4s": {"electrons_per_atom": 1.6, "centre_eV": -10.67, "lower_mark_eV": -12.1, "upper_mark_eV": -7.1}, "As 4p": {"electrons_per_atom": 3.7, "centre_eV": -2.69, "lower_mark_eV": -5.3, "upper_mark_eV": -1.2}}, "states_at_the_fermi_level_per_eV_per_atom": 0.24, "mean_states_per_eV_per_atom_in_ranges_from_the_fermi_level": {"−1.5 to 0 eV": 0.48, "−0.3 to 0 eV": 0.91, "0 to 0.3 eV": 0.12, "0 to 1.5 eV": 1.09}, "shares_at_the_fermi_level_percent": {"Ce 4f": 80, "As 4p": 13, "Ce 5d": 5, "As 4s": 1, "the rest": 1}, "states_at_the_fermi_level_per_eV_per_atom_of_its_element": {"Ce 5d": 0.043, "Ce 4f": 0.71, "Cd 4d": 0.001, "As 4s": 0.004, "As 4p": 0.057}}, "structure": {"cell": {"a": 8.154, "b": 11.031, "c": 12.916, "alpha": 76.48, "beta": 71.67, "gamma": 79.36}, "sites": [["Ce", "2i", 0.0346, 0.2844, 0.0385], ["Ce", "2i", 0.1292, 0.7141, 0.6333], ["Ce", "2i", 0.2026, 0.2833, 0.703], ["Ce", "2i", 0.2972, 0.7159, 0.2976], ["Ce", "2i", 0.3704, 0.2862, 0.3672], ["Ce", "2i", 0.4655, 0.7152, 0.9616], ["Cd", "2i", 0.1756, 0.0011, 0.3965], ["Cd", "2i", 0.1785, 0.998, 0.8959], ["Cd", "2i", 0.3233, 0.9981, 0.6041], ["Cd", "2i", 0.3242, 0.0012, 0.1033], ["As", "2i", 0.0558, 0.1693, 0.5545], ["As", "2i", 0.0656, 0.4973, 0.8342], ["As", "2i", 0.0892, 0.5022, 0.3206], ["As", "2i", 0.1111, 0.8349, 0.1102], ["As", "2i", 0.2197, 0.1821, 0.2199], ["As", "2i", 0.2432, 0.5005, 0.0124], ["As", "2i", 0.2679, 0.5001, 0.5008], ["As", "2i", 0.2815, 0.8145, 0.7804], ["As", "2i", 0.3881, 0.1694, 0.889], ["As", "2i", 0.3972, 0.5029, 0.1658], ["As", "2i", 0.4221, 0.4983, 0.6546], ["As", "2i", 0.444, 0.8336, 0.4451]], "relaxed_in": "r²SCAN", "starting_structure": "a measured one from the Crystallography Open Database"}, "ground_state": {"method": "r²SCAN", "program": "our DFT code", "energy_above_hull_meV_per_atom": 16, "magnetic_order": "ferromagnetic", "kind_of_order_is_decided_in_this_method": false}, "notes_on_the_results": {"notes": ["Part of Ce 5d lies far down, among the s bands, which pull its lower mark down to −10.2 eV, and can pull its centre too, which comes out at −3.34 eV, so neither is given as a value.", "Averaged over about 0.1 eV, the curve that gives the ranges' means has 0.400 at its own Fermi level, so the figures at the Fermi level depend much on how the states are smeared and sampled.", "Within 1.5 eV of the Fermi level the density of states, per eV and atom and averaged over about 0.1 eV, is highest (2.87) at the upper end of that range. Within 1.5 eV of the Fermi level it is lowest (0.12) at −0.55 eV.", "The remaining notes are on the crystal's structure and ground state.", "The crystal's relaxation began in space group C2/m with 22 atoms in the primitive cell, and didn't keep that symmetry.", "The magnetic order is undecided, since the lowest states are too close to rank with confidence."]}, "run_times": {"this_property": ["Our DFT code, r²SCAN single point with density of states, with its SCF unconverged (44 atoms, 60 k-points, 378-point k-mesh for the density of states, spin-polarised): 45 min on 16 vCPUs (AMD EPYC).", "Our DFT code, r²SCAN single point with density of states, out of memory (44 atoms, 60 k-points, 378-point k-mesh for the density of states, spin-polarised): 5 s on 32 vCPUs (AMD EPYC).", "Our DFT code, r²SCAN single point with density of states (44 atoms, 60 k-points, 378-point k-mesh for the density of states, spin-polarised): 64 min on 16 vCPUs (AMD EPYC).", "Together these used 29 vCPU-hours."]}}